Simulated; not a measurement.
{"formula": "BaYF5", "space_group": "C2/c", "property": "surface energy and band edges", "of": {"face": "(0 0 1)", "termination": "F, with F at 0.48 Å and BaYF at 1.40 Å beneath it as cut"}, "method": {"name": "r²SCAN on a slab, with HSE06 for the band edges that are marked so", "program": "dft", "known_error": "In our tests on ten faces, ionisation energies were on average 0.4 eV off in HSE06 and 0.8 in r²SCAN, and up to 1.1 and 1.7 too low (MgO), and seven faces' affinities 0.3 and 0.4 eV off on average, and up to 0.9 and 1.2; the surface energy is untested."}, "notes": ["The band edges are the crystal's own, and leave out the face's states in the gap.", "The cut parts a slightly buckled plane of atoms, and a face that ends in the whole plane can have very different values.", "The cut breaks 16.8 Ba–F (2.68 to 3.06 Å) and 5.6 Y–F (2.30 Å) bonds per nm², for the two new faces together.", "The slab is bare and stoichiometric. A learned potential (PET-OMat) chose its cut and starting positions, from which r²SCAN relaxed it, with its middle held. A reconstruction may have been missed.", "The remaining notes are on the crystal's structure and ground state.", "The gap of a halide in r²SCAN is typically 25 to 35% too narrow, by our tests."], "caution": "Some of these results are doubtful; see the notes after them.", "values": {"surface_energy_J_per_m2": 0.68, "ionisation_energy_eV": 8.79, "electron_affinity_eV": 0.64, "ionisation_energy_hse06_eV": 9.87, "electron_affinity_hse06_eV": 0.28, "gap_at_face_eV": 7.17, "filled_surface_states_above_valence_top_eV": 0.45, "empty_surface_states_below_conduction_bottom_eV": 0.53, "tensile_surface_stress_averaged_over_directions_N_per_m": 1.2, "outer_atoms_move_out_from_slab_middle_A": {"F": -0.2}}, "structure": {"cell": {"a": 4.424, "b": 16.165, "c": 5.865, "beta": 92.67}, "sites": [["Ba", "4e", 0, 0.1726, 0.25], ["Y", "4e", 0, 0.4262, 0.25], ["F", "4e", 0, 0.882, 0.25], ["F", "8f", 0.0112, 0.3162, 0.011], ["F", "8f", 0.227, 0.4655, 0.5934]], "relaxed_in": "r²SCAN", "starting_structure": "a calculated one from the Materials Project", "slab": {"atoms": 42, "thickness_A": 17.6, "surface_cell": {"a": 4.42, "b": 8.38, "gamma": 105.3}}}, "ground_state": {"method": "r²SCAN", "program": "dft", "energy_above_hull_meV_per_atom": 8, "magnetic_order": "none"}, "notes_on_the_results": {"notes": ["The lowest of the face's empty states lies only 1.17 eV under the vacuum level, and so may reach well outside the face.", "The gap is wider than any in our tests, so the band edges may be off by more than in those.", "The remaining notes are on the crystal's structure and ground state.", "Learned potentials relaxed some other structures of this formula and put them higher, and DFT didn't calculate them, so one may still be lower."]}, "run_times": {"this_property": ["The learned potential PET-OMat, first guess at the structure, which DFT may not use (14 atoms): 7 s on 4 vCPUs (AMD EPYC).", "The learned potential PET-OMat, screening and relaxations of candidate slabs, 3 runs (at most 128 atoms): from 52 s (1 face) to 6.7 min (16 faces) on 16 vCPUs, summing to 8.9 min.", "r²SCAN relaxation in a fixed cell, 6 runs (cell with vacuum): from 18 s (42 atoms, 6 k-points, 5 steps) to 48 s (70 atoms, 6 k-points, 6 steps) on 16 vCPUs (Intel Xeon), summing to 2.7 min.", "r²SCAN single point, 6 runs: from 13 s (14 atoms, 60 k-points) to 50 s (28 atoms, 20 k-points, cell with vacuum) on 4 vCPUs (Intel Xeon), summing to 2.9 min.", "r²SCAN single point, 6 runs (cell with vacuum): from 15 s (28 atoms, 15 k-points) to 57 s (70 atoms, 12 k-points) on 16 vCPUs (Intel Xeon), summing to 3.6 min.", "r²SCAN single point with band energies, 3 runs (cell with vacuum): from 75 s (42 atoms, 15 k-points, bands at 35 k-points) to 2.0 min (70 atoms, 12 k-points, bands at 29 k-points) on 16 vCPUs (Intel Xeon), summing to 4.6 min.", "r²SCAN single point with band energies (14 atoms, 36 k-points, bands at 1 k-point): 15 s on 4 vCPUs (Intel Xeon).", "HSE06 single point with band energies (14 atoms, 36 k-points, bands at 5 k-points): 27 s on 16 vCPUs (Intel Xeon).", "HSE06 single point, 3 runs (cell with vacuum): from 32 s (28 atoms, 6 k-points) to 1.7 min (42 atoms, 6 k-points) on 16 vCPUs (Intel Xeon), summing to 3.0 min.", "Together these used 6.4 vCPU-hours.", "These runs were for 3 cuts of its faces together."]}}